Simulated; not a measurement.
{"formula": "HgWO3F2", "space_group": "P2_1/m", "property": "effective masses", "method": {"name": "r²SCAN without spin–orbit coupling or phonons, as the bare bands' conductivity masses, averaged over each edge's carriers at 300 K", "program": "The DFT code and BoltzTraP2 26.3.1", "known_error": "We have no test on bands as narrow as its holes', whose masses depend strongly on the functional, and whose real carriers often hop as small polarons, while in our tests the electrons' masses of 12 semiconductors were 8% off HSE06's."}, "notes": ["A carrier's mass is the harmonic mean over directions.", "The distance to the next band is the least at one k-point, among the states within 0.1 eV of the edge.", "Spin–orbit coupling on its heavy atoms can change the masses markedly.", "Coordinates of k are in the reciprocal axes of the conventional cell.", "The remaining notes are on the crystal's structure and ground state.", "In a wide-gap oxide of Ti, V, Nb, Ta, Mo or W, the gap in r²SCAN is typically 0 to 15% below the measured edge of absorption, by our tests.", "With spin–orbit coupling a gap in r²SCAN is usually too narrow, so it needn't be nearer the real one than the gap without."], "caution": "The crystal's structure or ground state is in some doubt; see the notes after the results.", "values": {"electron_mass_mₑ": 1.4, "electron_masses_by_direction_mₑ": {"at 6° from a": 0.94, "along b": 1.7, "at 6° from the normal to the ab plane": 2.1}, "electron_density_of_states_mass_mₑ": 2.2, "effective_density_of_conduction_states_at_300_K_per_cm3": 8.4e+19, "conduction_bottom_at": "near k = (0.13, 0, 0.1)", "distance_to_the_next_conduction_band_eV": 0.03, "hole_mass_mₑ": 4.1, "hole_masses_by_direction_mₑ": {"along a": 2.1, "along b": 5.9, "normal to the ab plane": 12}, "hole_density_of_states_mass_mₑ": 5.0, "effective_density_of_valence_states_at_300_K_per_cm3": 2.8e+20, "valence_top_at": "zone-boundary point k = (0.5, 0, 0)", "distance_to_the_next_valence_band_eV": 0.0}, "structure": {"cell": {"a": 3.825, "b": 10.562, "c": 5.589, "beta": 108.62}, "sites": [["Hg", "2a", 0, 0, 0], ["W", "2e", 0.3122, 0.25, 0.5089], ["O", "2e", 0.8007, 0.25, 0.5545], ["O", "4f", 0.1776, 0.1209, 0.2938], ["F", "4f", 0.4056, 0.1288, 0.7985]], "relaxed_in": "r²SCAN", "starting_structure": "a calculated one from the Open Quantum Materials Database"}, "ground_state": {"method": "r²SCAN", "program": "dft", "energy_above_hull_meV_per_atom": 0, "magnetic_order": "none"}, "notes_on_the_results": {"notes": ["The remaining notes are on the crystal's structure and ground state.", "The crystal's relaxation moved far from the starting structure."]}, "run_times": {"this_property": ["r²SCAN single point with band energies, 5 runs (14 atoms, 48 k-points): from 6 s (bands at 90 k-points) to 27 s (bands at 320 k-points) on 16 vCPUs, summing to 80 s.", "r²SCAN single point with band energies (14 atoms, 48 k-points, bands at 1 k-point): 9 s on 4 vCPUs (Intel Xeon).", "BoltzTraP2, band interpolation and Boltzmann transport (14 atoms, 9 bands, 585 irreducible k-points): 8 s on 4 vCPUs (AMD EPYC).", "Together these used 22 vCPU-minutes."]}}